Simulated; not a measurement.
{"formula": "TbInO3", "space_group": "P6_3cm", "property": "an insulator's quasiparticle gap, as photoemission measures it", "method": {"name": "G₀W₀, starting from the crystal as relaxed in r²SCAN", "program": "dft", "settings": {"start": "PBE"}, "as_run": ["G₀W₀ from PBE, by the DFT code, on the structure that r²SCAN relaxed in the DFT code, with the screening's full dependence on frequency and without spin–orbit coupling or phonons."], "by_quantity": ["band gap, least direct gap: G₀W₀ from PBE"], "in_general": "One step of many-body perturbation theory corrects a starting functional's band edges for screened exchange and correlation. Excitons, phonons and spin–orbit coupling, which usually lower absorption edges, are left out. Started from r²SCAN it averaged 0.1 eV above 24 simple solids' measured gaps, and started from HSE06 0.3, scattering by 0.2. From r²SCAN, shallow filled d levels left gaps too narrow, by 1.4 eV in CuCl and 0.5 in ZnO, probably partly because our basis is incomplete. The DFT code calculates the quasiparticle levels. Our own scripts extrapolate them in plane waves and k-points, interpolate the corrections onto the crystal's denser bands, and for heavy atoms may estimate spin–orbit coupling from its effect in r²SCAN.", "caveats": ["One step of GW depends on its start. From PBE it usually leaves gaps too narrow, most with shallow filled d levels, or where it more than doubles PBE's gap.", "Our PAW files hold the 4f electrons of Tb in the core, as those of a trivalent ion, so its 4f moments and levels are left out unless a method treats that shell by name."]}, "notes": ["G₀W₀ from PBE, by the DFT code, on the structure that r²SCAN relaxed in the DFT code, with the screening's full dependence on frequency and without spin–orbit coupling or phonons.", "The 4f electrons of Tb are held in the core, so this is the gap between the other bands, and any 4f level inside it is missed. There is no harder PAW file with that core, so every run has the usual one for Tb. Spin–orbit coupling on In can narrow the gap by tenths of an eV or more where its p or d states form a band edge, above all a degenerate one, and any change that the coupling has been found to make in this crystal's gap by another method is a guide to how much."], "values": {"band_gap_by_G₀W₀_from_PBE_in_eV": 3.68, "least_direct_gap_by_G₀W₀_from_PBE_in_eV": 3.96, "excess_of_the_least_direct_gap_over_the_band_gap_by_G₀W₀_from_PBE_in_eV": 0.28}, "structure": {"cell": {"a": 6.312, "c": 12.279}, "sites": [["Tb", "2a", 0, 0, 0], ["Tb", "4b", "1/3", "2/3", 0.0374], ["In", "6c", 0.3335, 0, 0.2712], ["O", "2a", 0, 0, 0.3027], ["O", "4b", "1/3", "2/3", 0.2429], ["O", "6c", 0.3053, 0, 0.1004], ["O", "6c", 0.3626, 0, 0.4402]], "relaxed_in": "r²SCAN", "starting_structure": "a measured one from the Crystallography Open Database"}, "notes_on_the_results": {"notes": ["Band gap by G₀W₀: 3.68 eV, indirect, from a point near k = (0.41, 0, 0) to Γ. The least direct gap is 3.96 eV, at Γ. Here k is in the reciprocal axes of the conventional cell.", "In PBE, G₀W₀'s two edge states lie 2.17 eV apart. With bare exact exchange in place of PBE's exchange and correlation they would lie 10.7 eV apart, so screening takes back 7.0 eV. The quasiparticles' weights Z are 0.75 at the top and 0.81 at the bottom.", "Convergence: 18 k-points, with the screening and the empty bands cut off at 100 eV, give an unconverged 3.32 eV. Extrapolating the mesh, from 4 and 18 points, changes that by +0.01 eV. Extrapolating the basis, by runs with harder PAW files and cutoffs of up to 260 eV on a coarser mesh, and by a remainder that is fitted to higher cutoffs in small cells, changes it by +0.35 eV. The numerical error is about ±0.07 eV, mostly from the basis."], "on_the_method": {"caveats": ["The numerical error is about ±0.07 eV, mostly from the basis."], "uncertainty_of_the_calculation": {"band gap": "0.07 eV"}}}, "run_times": {"this_calculation": ["G₀W₀@PBE quasiparticle energies with their ground state, 2 runs (30 atoms, 4 k-points): 3.4 min (1,088 bands, 100 eV screening cutoff) and 11 min (1,185 bands, 105 eV screening cutoff) on 4 vCPUs (AMD EPYC).", "G₀W₀@PBE quasiparticle energies with their ground state, 2 runs (30 atoms): 7.0 min (4 k-points, 2,189 bands, 165 eV screening cutoff) and 16 min (18 k-points, 1,088 bands, 100 eV screening cutoff) on 16 vCPUs (AMD EPYC).", "G₀W₀@PBE quasiparticle energies with their ground state (30 atoms, 4 k-points, 4,183 bands, 260 eV screening cutoff): 31 min on 60 vCPUs (AMD EPYC).", "r²SCAN single point with band energies (30 atoms, 32 k-points, bands at 3 k-points): 17 s on 4 vCPUs (AMD EPYC).", "Together these used 38 vCPU-hours."]}}